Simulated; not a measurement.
{"formula": "YSc2Ag3", "space_group": "P4/mmm", "property": "electric field gradients and quadrupole couplings", "method": {"name": "r²SCAN", "program": "dft", "known_error": "In our tests on 74 crystals, 83 quadrupole couplings of various elements lay typically 10% from the measured ones, and within 25% four times in five, though small ones can be far off."}, "notes": ["The gradients are for atoms at rest. Vzz is the tensor's principal value of largest size. A coupling is the size of eQVzz/h, for the isotope's tabulated quadrupole moment Q (Stone, IAEA, INDC(NDS)-0833, 2021). A site's number counts its element's sites in the structure's order."], "caution": "Some of these results are doubtful; see the notes after them.", "values": {"sites": {"Y": {"Vzz_1e21_V_per_m2": -3.16, "asymmetry": 0.0}, "Sc": {"Vzz_1e21_V_per_m2": 0.65, "asymmetry": 0.0, "Vzz_axis": "along c", "isotope": "45Sc", "quadrupole_coupling_size_MHz": 3.48, "highest_NQR_line_MHz": 0.745}, "Ag1": {"Vzz_1e21_V_per_m2": -1.82, "asymmetry": 0.0}, "Ag2": {"Vzz_1e21_V_per_m2": -0.4, "asymmetry": 0.0}}}, "structure": {"cell": {"a": 3.487, "c": 10.433}, "sites": [["Y", "1a", 0, 0, 0], ["Sc", "2g", 0, 0, 0.3399], ["Ag", "1d", 0.5, 0.5, 0.5], ["Ag", "2h", 0.5, 0.5, 0.188]], "relaxed_in": "r²SCAN", "starting_structure": "a calculated one from the Alexandria database"}, "ground_state": {"method": "r²SCAN", "program": "dft", "energy_above_hull_meV_per_atom": 8, "magnetic_order": "none"}, "notes_on_the_results": {"notes": ["At Y, Ag1 and Ag2, a coarser mesh of k-points may change the gradient by up to a quarter, or by 0.04 × 10²¹ V/m² where it is small."]}, "run_times": {"this_property": ["r²SCAN single point with electric field gradients (6 atoms, 3,240 k-points): 11 s on 16 vCPUs (AMD EPYC).", "r²SCAN single point with electric field gradients (6 atoms, 1,452 k-points): 19 s on 4 vCPUs (AMD EPYC).", "Together these used 4.2 vCPU-minutes."]}}